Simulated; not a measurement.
{"formula": "MgF2", "space_group": "P4_2/mnm", "property": "the optical frequencies, with the atoms that move in each", "method": {"name": "lattice dynamics at Γ, starting from the crystal as relaxed in LDA", "program": "our DFT code", "run_in": "LDA", "as_run": ["Our DFT code calculated the vibrations at Γ by perturbation theory in LDA, for the relaxed crystal."], "in_general": "The harmonic frequencies at the zone centre of the primitive cell are calculated in the ground state's own method and magnetic order, for a metal or an insulator. They leave out the longitudinal shift, anharmonicity and the rest of the zone, so they can't show that a crystal is stable. Against 15 or more crystals' measurements, r²SCAN's and HSE06's highest frequency was typically 2 or 3% off, more if soft. Our DFT code gives the force constants, or VASP the forces on displaced atoms, from which our own scripts take them. The scripts impose the crystal's symmetry and the acoustic sum rule, and find the modes."}, "notes": ["Our DFT code calculated the vibrations at Γ by perturbation theory in LDA, for the relaxed crystal."], "values": {"lowest_optical_vibration_at_Γ_in_cm⁻¹": 75, "highest_vibration_at_Γ_without_the_longitudinal_shift_in_cm⁻¹": 525}, "structure": {"cell": {"a": 4.555, "c": 3.012}, "sites": [["Mg", "2a", 0, 0, 0], ["F", "4f", 0.303, 0.303, 0]], "relaxed_in": "LDA", "starting_structure": "a measured one from the Crystallography Open Database"}, "notes_on_the_results": {"notes": ["Optical vibrations at Γ in cm⁻¹, each with the element that has the largest share of its kinetic energy: 75 (100% F), 201 (53% Mg), 236 (×2, 73% F), 288 (100% F), 304 (×2, 100% F), 423 (61% Mg), 425 (×2, 99% Mg), 425 (100% F), 447 (53% F), 478 (×2, 65% F), 525 (100% F). In a polar crystal these are the transverse frequencies.", "Each element's frequency in cm⁻¹, if one of its atoms moved in every primitive cell, all in step, with the other atoms held, as a root mean square over sites and directions: Mg 359 and F 330. That leaves out the forces between an atom and its own copies, the nearest 3.0 Å away, so an atom that moved alone could be far faster. The root mean square of all the frequencies at Γ, with the three acoustic ones as zero, is 340 cm⁻¹."]}, "run_times": {"this_calculation": ["Our DFT code, LDA DFPT Γ-point phonons with their ground state (6 atoms, 144 k-points): 11 s on 4 vCPUs (Intel Xeon)."]}}